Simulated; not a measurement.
{"formula": "KNa2BiCl6", "space_group": "R3", "property": "band gap", "method": {"name": "HSE06, without phonons or spin–orbit coupling, but for the values that name the coupling", "program": "dft", "known_error": "In our tests on 56 compounds of Tl, Pb or Bi, HSE06 without spin–orbit coupling missed the measured gap by 0.5 eV on average, and was usually too wide."}, "notes": ["HSE06's band edges were sought on its k-mesh, at points where the ground state's bands lie at or near their edges, and where its own levels pointed to a narrower gap. So a place that symmetry doesn't fix is usually taken from those bands, and is only rough.", "The change that spin–orbit coupling makes to the gap is from HSE06 made self-consistent with it.", "In our tests on 16 gaps under 4 eV, HSE06 with the coupling was 0.2 eV narrower than measured on average, and it can be 1 eV narrower in an ionic crystal.", "Coordinates of k are in the reciprocal axes of the conventional cell."], "values": {"band_gap_eV": 5.09, "gap_type": "indirect", "valence_top_at": "near k = (0.33, −0.22, 0.06)", "conduction_bottom_at": "zone-boundary point k = (0, 0, 1.5)", "least_direct_gap_eV": 5.13, "least_direct_gap_at": "zone-boundary point k = (0, 0, 1.5)", "band_gap_with_spin_orbit_eV": 4.01, "gap_type_with_spin_orbit": "direct, or nearly so", "least_direct_gap_with_spin_orbit_eV": 4.01}, "structure": {"cell": {"a": 7.135, "c": 19.035}, "sites": [["K", "3a", 0, 0, 0], ["Na", "3a", 0, 0, 0.2017], ["Na", "3a", 0, 0, 0.7163], ["Bi", "3a", 0, 0, 0.5183], ["Cl", "9b", 0.0137, 0.3467, 0.7827], ["Cl", "9b", 0.0755, 0.718, 0.2772]], "relaxed_in": "r²SCAN+rVV10", "starting_structure": "a calculated one from the Alexandria database"}, "ground_state": {"method": "r²SCAN+rVV10", "program": "dft", "energy_above_hull_meV_per_atom": 23, "band_gap_eV": 4.49, "band_gap_with_spin_orbit_eV": 3.44, "magnetic_order": "none"}, "run_times": {"this_property": ["HSE06 single point with band energies, 2 runs (10 atoms, bands at 4 k-points): 21 s (16 k-points) and 27 s (25 k-points) on 16 vCPUs (Intel Xeon).", "HSE06+SOC single point with band energies (10 atoms, 16 k-points, bands at 4 k-points): 3.1 min on 16 vCPUs (Intel Xeon).", "Together these used 62 vCPU-minutes."]}}